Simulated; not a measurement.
{"formula": "Ba2PtAg2", "space_group": "C2/m", "property": "electric field gradients and quadrupole couplings", "method": {"name": "r²SCAN", "program": "dft", "known_error": "These runs use's own PAW data, which differ from the ground state's."}, "notes": ["The gradients are for atoms at rest. Vzz is the tensor's principal value of largest size. A coupling is the size of eQVzz/h, for the isotope's tabulated quadrupole moment Q (Stone, IAEA, INDC(NDS)-0833, 2021). A site's number counts its element's sites in the structure's order.", "Spin–orbit coupling is left out, which can move the gradients at and beside Pt. In our tests it moved some heavy elements' by next to nothing, and Bi's in Bi₂Se₃ by over half.", "We haven't compared a gradient at Pt with measurement, so the known error doesn't cover it."], "caution": "Some of these results are doubtful; see the notes after them.", "structure": {"cell": {"a": 12.037, "b": 4.581, "c": 12.631, "beta": 117.69}, "sites": [["Ba", "4i", 0.0857, 0, 0.3801], ["Ba", "4i", 0.299, 0, 0.8656], ["Pt", "4i", 0.4275, 0, 0.1893], ["Ag", "4i", 0.0392, 0, 0.9145], ["Ag", "4i", 0.3801, 0, 0.384]], "relaxed_in": "r²SCAN", "starting_structure": "a calculated one from the Alexandria database"}, "values": {"sites": {"Ba1": {"Vzz_1e21_V_per_m2": 3.06, "asymmetry": 0.35, "isotope": "137Ba", "quadrupole_coupling_size_MHz": 17.5, "highest_NQR_line_MHz": 8.92}, "Ba2": {"Vzz_1e21_V_per_m2": -5.84, "asymmetry": 0.72, "isotope": "137Ba", "quadrupole_coupling_size_MHz": 33.3, "highest_NQR_line_MHz": 18.1}, "Pt": {"Vzz_1e21_V_per_m2": 20.4, "asymmetry": 0.44, "Vzz_axis": "at 89° to its shortest bond (to Ag)"}, "Ag1": {"Vzz_1e21_V_per_m2": 13.3, "asymmetry": 0.06}, "Ag2": {"Vzz_1e21_V_per_m2": -9.58, "asymmetry": 0.63}}}, "ground_state": {"method": "r²SCAN", "program": "dft", "energy_above_hull_meV_per_atom": 62, "magnetic_order": "none"}, "notes_on_the_results": {"notes": ["By Löwdin's projections in the DFT code, Pt's d orbitals hold 9.27 electrons, and dxy + dx²−y² − (dxz + dyz)/2 − dz² is −0.01, with z along the axis of Vzz. These counts move charge from anions to cations, so they compare only between sites with like neighbours, and to about 0.03 electron. A positive imbalance makes Vzz more positive, but uneven p orbitals, which aren't counted, often outweigh it.", "The gradient at Pt is what is left of large parts that cancel.", "At Ba1, Ba2, Ag1 and Ag2, a coarser mesh of k-points may change the gradient by up to a quarter, or by 0.04 × 10²¹ V/m² where it is small."]}, "run_times": {"this_property": ["r²SCAN single point with electric field gradients (10 atoms, 1,512 k-points): 76 s on 16 vCPUs (Intel Xeon).", "r²SCAN single point with electric field gradients on a coarser k-mesh as a check (10 atoms, 588 k-points): 1.9 min on 4 vCPUs (Intel Xeon).", "r²SCAN single point (10 atoms, 384 k-points): 30 s on 16 vCPUs (AMD EPYC).", "Together these used 36 vCPU-minutes."]}}